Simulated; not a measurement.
{"formula": "VRuAs", "space_group": "F-43m", "property": "Seebeck coefficient against doping and temperature", "of": {"carriers": "electrons"}, "method": {"name": "Boltzmann equation at a constant relaxation time, on HSE06's bands with spin–orbit coupling", "program": "The DFT code and BoltzTraP2 26.3.1", "known_error": "In our tests on 16 doped crystals with gaps under 1 eV in r²SCAN, it missed 66 measured coefficients by 20 μV/K in the median, and nine in ten by under 70. Our tests had bands that were fitted to HSE06's levels at fewer k-points."}, "notes": ["Each mass is that of one parabolic band with as many electrons and the same conductivity or Seebeck coefficient. Those are of the electrons alone, and count the undoped crystal's own among them.", "While one sign of carrier conducts, the coefficient depends on how the relaxation time changes with energy, and not on its length. The second set of values has scattering in proportion to the density of states, which in doped crystals missed measurements by more, nearly always falling short, and sometimes had the wrong sign.", "Doping only moves the Fermi level in the static crystal's bands, which is crude at 10²¹ per cm³. Phonon drag and polarons are left out, and whether the crystal can be so doped or so heated isn't calculated."], "caution": "Some of these results are doubtful; see the notes after them.", "structure": {"cell": {"a": 5.75}, "sites": [["V", "4a", 0, 0, 0], ["Ru", "4c", 0.25, 0.25, 0.25], ["As", "4b", 0.5, 0.5, 0.5]], "relaxed_in": "r²SCAN", "starting_structure": "a calculated one from the Open Quantum Materials Database"}, "values": {"net_doping_per_cm3": [1e+18, 1e+19, 1e+20, 1e+21], "seebeck_coefficient_microvolt_per_K": {"300 K": [-608, -411, -220, -87], "600 K": [-719, -522, -327, -160], "900 K": [-451, -581, -391, -207]}, "seebeck_coefficient_with_scattering_by_density_of_states_microvolt_per_K": {"300 K": [-556, -359, -170, -25], "600 K": [-642, -444, -249, -78], "900 K": [-373, -497, -307, -126]}, "conductivity_over_relaxation_time_1e18_per_ohm_m_s": {"300 K": [0.044, 0.44, 4.4, 39], "600 K": [0.04, 0.4, 3.9, 36], "900 K": [0.055, 0.35, 3.4, 32]}, "undoped_seebeck_coefficient_microvolt_per_K": {"600 K": -25, "900 K": 10}, "undoped_seebeck_coefficient_with_scattering_by_density_of_states_microvolt_per_K": {"600 K": -32, "900 K": 54}, "undoped_conductivity_over_relaxation_time_1e18_per_ohm_m_s": {"600 K": 0.0007, "900 K": 0.043}, "undoped_carriers_of_each_sign_per_cm3": {"600 K": 9000000000000000.0, "900 K": 6.1e+17}, "fermi_level_above_the_conduction_band_bottom_eV": {"300 K": [-0.12, -0.06, 0.01, 0.13], "600 K": [-0.3, -0.18, -0.05, 0.1], "900 K": [-0.49, -0.33, -0.15, 0.05]}, "conductivity_mass_in_electron_masses": {"300 K": [0.63, 0.64, 0.64, 0.72], "600 K": [0.71, 0.71, 0.72, 0.78], "900 K": [0.82, 0.82, 0.82, 0.88]}, "seebeck_mass_in_electron_masses": {"300 K": [2.4, 2.4, 2.5, 3.1], "600 K": [2.9, 2.9, 2.9, 3.3], "900 K": [3.2, 3.2, 3.2, 3.4]}, "highest_power_factor_over_relaxation_time_1e10_W_per_m_K2_s": {"300 K": 30, "600 K": 92, "900 K": 140}, "doping_at_that_power_factor_per_cm3": {"300 K": 1e+21, "600 K": 1e+21, "900 K": 1e+21}, "seebeck_coefficient_at_that_power_factor_microvolt_per_K": {"300 K": -87, "600 K": -160, "900 K": -207}, "with_a_coefficient_of_at_least_100_microvolt_per_K": {"highest_power_factor_over_relaxation_time_1e10_W_per_m_K2_s": {"300 K": 28}, "doping_at_that_power_factor_per_cm3": {"300 K": 7e+20}, "seebeck_coefficient_at_that_power_factor_microvolt_per_K": {"300 K": -100}}, "gap_of_these_bands_eV": 1.08}, "ground_state": {"method": "r²SCAN", "program": "dft", "energy_above_hull_meV_per_atom": 0, "magnetic_order": "none"}, "notes_on_the_results": {"notes": ["HSE06's levels were calculated at every k-point. A rough fit to them, from r²SCAN's bands, served only to choose the first of those k-points.", "The bands have a gap of 1.08 eV, against a gap of 0.43 eV in r²SCAN with spin–orbit coupling.", "Within 0.3 eV of their bottom, the conduction bands have minima at a point near k = (0.61, 0.61, 0) (12 valleys, in one spin–orbit branch), at X (3 valleys, 0.13 eV higher) and at a point near k = (0.62, 0.61, 0) (12 valleys, in one spin–orbit branch, 0.16 eV higher). Here k is in the reciprocal axes of the conventional cell. Valleys with a barrier of under 15 meV between them count as one. Where the coupling parts the spins, a valley that is named for a point may lie beside it. Where two bands cross, the interpolation can make the crossing look like a valley.", "The sums count the calculated bands' states within 1.2 eV of the band edges, with BoltzTraP2's limit on the Fermi function's argument (fd._FD_XMAX) set to 60. For the second set, our script finds the mean squared velocity at each energy in bins of 0.005 meV, on up to eight randomly shifted k-meshes.", "BoltzTraP2 interpolated the bands from 220 k-points that symmetry leaves distinct, and misses further points near the edges by about 1 meV. As a check, the sums were repeated with those further points in the interpolation, with other random shifts. That changes the given tables of Seebeck coefficients and conductivities by 1% or less, with a coefficient's size taken as at least 86 μV/K and at most 500.", "The undoped crystal's own electrons and holes change the coefficient by 10 μV/K or more up to 10¹⁸ per cm³ at 900 K, and the second set's often at heavier doping and lower temperature too. Those values hang on the gap, and on giving electrons and holes the same relaxation time.", "The undoped values hang on the gap, and the coefficient above all on the assumption that electrons and holes have the same relaxation time. At 600 K they hold only for a perfect crystal, since a real one's defects can outnumber so few carriers. At 300 K so few carriers cross the gap that they aren't given.", "The highest power factor is sought among the dopings of 10¹⁷ to 10²¹ per cm³ that give the coefficient the carriers' own sign, and leave the Fermi level within 0.5 eV of the gap. At 300, 600 and 900 K it is still rising at one of those limits. At 300 K its coefficient is under 100 μV/K in size, so the carriers' own conduction of heat would leave a poor thermoelectric.", "The remaining notes are on the crystal's structure and ground state.", "Learned potentials relaxed some other structures of this formula and put them higher, and DFT didn't calculate them, so one may still be lower.", "In r²SCAN, a gap as narrow as this crystal's is often half the real one, or less."]}, "run_times": {"this_property": ["r²SCAN+SOC single point with band energies, 6 runs (3 atoms, 7×7×7 k-mesh): from 5 s (bands at 10 k-points) to 18 s (bands at 32 k-points) on 4 vCPUs (Intel Xeon), summing to 72 s.", "Gaussian-process model of a hybrid's correction to the bands, 4 runs: 1 to 2 s each on 4 vCPUs (AMD EPYC), summing to 6 s.", "HSE06+SOC single point with band energies, 3 runs (3 atoms, 5×5×5 k-mesh, light settings): from 14 s (bands at 20 k-points) to 31 s (bands at 28 k-points) on 16 vCPUs (AMD EPYC), summing to 67 s.", "HSE06+SOC single point with band energies, 3 runs (3 atoms, 5×5×5 k-mesh, light settings): from 48 s (bands at 6 k-points) to 4.5 min (bands at 299 k-points) on 16 vCPUs (Intel Xeon), summing to 6.2 min.", "BoltzTraP2, band interpolation and Boltzmann transport, 2 runs (3 atoms, 12 bands): 21 s (220 irreducible k-points) and 30 s (260 irreducible k-points) on 4 vCPUs (AMD EPYC).", "BoltzTraP2, band interpolation and search for valleys (3 atoms, 12 bands, 220 irreducible k-points): 5 s on 4 vCPUs (AMD EPYC).", "Together these used 2.1 vCPU-hours."]}}